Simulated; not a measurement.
{"formula": "CsNaThF6", "space_group": "P-3", "property": "relaxed structure and formation energy", "method": {"name": "r²SCAN", "program": "our DFT code", "known_error": "On oxides and halides in our tests, it missed measured formation enthalpies by 0.07 eV per atom and volumes by 1% on average. Its competing phases and elements may have used any of our builds. Put on one zero, their energies agreed within 0.13 meV per atom in nine of ten, but about one magnetic run in fifty ended in another state."}, "notes": ["A learned potential took the relaxation's first steps, and DFT finished it. No distortion of lower symmetry was looked for, except any that an order of spins or orbitals brings, so the crystal may be unstable against one.", "The values with spin–orbit coupling rest on a further run, with no atom moved. All the others leave it out. In our tests on ThN and ThTe, the coupling raised the formation energy by 0.01 eV per atom in our DFT code, but by 0.06 and 0.03 in VASP.", "The hull is built from a list of measured and predicted phases of these elements, in the same method. Most of those were relaxed by a learned potential and then loosely by DFT, which in a few left the potential's cell as it was.", "In our tests the cohesive energies of Th to Cm missed by up to 1 eV per atom.", "A label such as F1 counts that element's sites, in the structure's order.", "The formation energy is relative to bcc Cs, bcc Na, fcc Th and F₂ molecules.", "Our list of phases has no other structure of this formula, so none was compared.", "Thorium has no stable isotope, so this crystal is radioactive.", "The gap of a halide in r²SCAN is typically 25 to 35% too narrow, by our tests."], "values": {"formation_energy_eV_per_atom": -3.862, "energy_above_hull_meV_per_atom": 0, "cohesive_energy_eV_per_atom": 5.3, "band_gap_eV": 7.37, "gap_is_direct": false, "least_direct_gap_eV": 7.44, "density_g_per_cm3": 5.46, "volume_Å3_per_atom": 16.95, "magnetic_order": "none", "formation_energy_with_spin_orbit_eV_per_atom": -3.862, "band_gap_with_spin_orbit_eV": 7.28, "least_direct_gap_with_spin_orbit_eV": 7.33, "dimensions_of_bonding": 3, "is_polar": false, "nearest_neighbours_Å": {"Na–F": 2.27, "Th–F": 2.29, "Cs–F": 2.92}, "neighbours": {"Cs": "9 F (3 at 2.92, 3 at 3.17 and 3 at 3.19 Å) [3 more F at 3.73 Å]", "Na": "6 F (3 at 2.27 and 3 at 2.48 Å)", "Th": "9 F (3 at 2.29, 3 at 2.41 and 3 at 2.47 Å)", "F1": "2 Th at 2.41 and 2.47 Å, 1 Na at 2.48 Å and 1 Cs at 3.19 Å", "F2": "1 Na at 2.27 Å, 1 Th at 2.29 Å and 2 Cs at 2.92 and 3.17 Å"}, "shortest_distances_of_other_pairs_Å": {"Na–Na": 3.46, "Na–Th": 3.76}, "lowest_mixture_of_other_formulas": [{"formula": "Cs2ThF6", "space_group": "P-62m", "share_of_atoms": 0.5, "formation_energy_eV_per_atom": -3.866, "structure_is_by_analogy": true}, {"formula": "Na2ThF6", "space_group": "P321", "share_of_atoms": 0.5, "formation_energy_eV_per_atom": -3.836, "structure_is_from": "the Materials Project"}], "energy_above_that_mixture_meV_per_atom": -11}, "structure": {"cell": {"a": 6.375, "c": 8.67}, "sites": [["Cs", "2d", "1/3", "2/3", 0.1034], ["Na", "2c", 0, 0, 0.3007], ["Th", "2d", "1/3", "2/3", 0.6102], ["F", "6g", 0.0772, 0.389, 0.414], ["F", "6g", 0.1217, 0.3761, 0.7921]], "relaxed_in": "r²SCAN", "before_relaxation": {"source": "a guess, made by putting other elements into another crystal's structure, and relaxing or resizing it with learned potentials", "space_group": "P-3", "cell": {"a": 6.351, "c": 8.684}, "sites": [["Cs", "2d", "1/3", "2/3", 0.1003], ["Na", "2c", 0, 0, 0.3011], ["Th", "2d", "1/3", "2/3", 0.6102], ["F", "6g", 0.0774, 0.3887, 0.4135], ["F", "6g", 0.1209, 0.3754, 0.7924]]}}, "notes_on_the_results": {"notes": ["Through its 6 F, Na shares edges with 3 Th, and corners with 3 Th. Through its 9 F, Th shares edges with 3 Na and 3 Th, and corners with 3 Na. That count leaves out Cs.", "The relaxed crystal is itself among the listed phases, one built by analogy with a form of KNaThF₆.", "No moments survive from a start with parallel spins.", "The band gap is indirect, from a point near k = (0.47, −0.19, 0.47) to A. The least direct gap lies at a point near k = (0.06, 0.14, 0.06). Here k is in the reciprocal axes of the conventional cell."]}, "run_times": {"relaxation_and_ground_state": ["The learned potential PET-MAD, first guess at the structure, which DFT may not use (18 atoms): 12 s on 4 vCPUs (Intel Xeon).", "Our DFT code, r²SCAN single point, 2 runs (18 atoms): 9 s (18 k-points) and 13 s (36 k-points, spin-polarised) on 4 vCPUs (AMD EPYC).", "Our DFT code, r²SCAN single point (18 atoms, 150 k-points): 6 s on 16 vCPUs (AMD EPYC).", "Our DFT code, r²SCAN relaxation (18 atoms, 36 k-points, 6 steps): 8 s on 16 vCPUs (AMD EPYC).", "Our DFT code, r²SCAN single point with band energies, 2 runs (18 atoms, 36 k-points): 7 s (bands at 33 k-points) and 9 s (bands at 39 k-points) on 16 vCPUs (AMD EPYC).", "Our DFT code, r²SCAN+SOC single point with band energies (18 atoms, 18 k-points, bands at 11 k-points): 9 s on 16 vCPUs (AMD EPYC).", "Together these used 13 vCPU-minutes."]}}